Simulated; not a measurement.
{"formula": "La2C2Te", "space_group": "C2/c", "property": "Bader charges", "method": {"name": "r²SCAN, with Bader's analysis of the density", "program": "our DFT code", "known_error": "In our tests on over 100 crystals, our DFT code's and VASP's mean charges of an element differed by 0.01 e in the median, and by about 0.3 e at most, in perchlorates, where our DFT code's match a calculation with all the electrons."}, "notes": ["A Bader charge is not an oxidation state: in a salt it's usually smaller, and in an alloy it also counts how the atoms share the space.", "Our own script averages the atoms' charges, and gives any maximum of the density on a bond between two like atoms of a non-metal or metalloid to those atoms.", "Electrons between the atoms, as in an electride, count as an atom's unless the density has a maximum there.", "The values leave out spin–orbit coupling."], "caution": "The crystal's structure or ground state is in some doubt; see the notes after the results.", "structure": {"cell": {"a": 15.044, "b": 4.395, "c": 7.411, "beta": 101.38}, "sites": [["La", "8f", 0.1485, 0.1985, 0.142], ["C", "8f", 0.2313, 0.3683, 0.5311], ["Te", "4e", 0, 0.7083, 0.25]], "relaxed_in": "r²SCAN", "starting_structure": "a calculated one from the Alexandria database"}, "values": {"mean_charges_e": {"La": 1.7, "C": -1.04, "Te": -1.31}, "mean_basin_volumes_Å3": {"La": 22.7, "C": 15.9, "Te": 42.9}}, "ground_state": {"method": "r²SCAN", "program": "our DFT code", "energy_above_hull_meV_per_atom": 15, "magnetic_order": "none"}, "notes_on_the_results": {"notes": ["The remaining notes are on the crystal's structure and ground state.", "The crystal lies 15 meV per atom above another structure of this formula, one from our own calculations in space group C2/m.", "The ground state's bands, in r²SCAN, touch or overlap only slightly, and that functional can close a real gap."]}, "run_times": {"this_property": ["Our DFT code, r²SCAN single point with Bader charges (10 atoms, 432 k-points): 17 s on 16 vCPUs (AMD EPYC)."]}}